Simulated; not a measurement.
{"formula": "GaAlN2", "space_group": "P3m1", "property": "barrier to an ion's migration", "of": {"ion": "Al", "charge": 3, "mechanism": "interstitial", "path": "the easiest"}, "method": {"name": "HSE06 in a supercell, on paths from nudged elastic bands in the learned potential PET-MAD", "program": "The DFT code, with UPET 0.3.1 and ASE 3.30 for the paths", "known_error": "In our tests on 21 barriers of charged defects in insulators, nearly all of them vacancies, HSE06 missed the measured one by 0.16 eV on average and was too low in 17, where r²SCAN missed by 0.13 eV; none of those had a charge of over 2, for which supercells err more."}, "notes": ["The barrier is the least energy, above the lowest form of one isolated interstitial, at which the hops that were found join into an endless path. The energy to make the interstitial, its binding to other defects, and zero-point motion are left out.", "The supercell has 72 atoms and repeats every 9.4 Å, with the crystal's lattice held. The interstitial is made by adding Al³⁺, against a uniform background charge, so no polaron goes with it. A real interstitial may take a lower charge than that. The lattice is r²SCAN's, and HSE06's own could give another barrier. The potential has no notion of charge, so its own energies may be those of another charge.", "The potential's own figures and the hops' lengths come from structures that the learned potential PET-MAD relaxed and DFT didn't. The potential was trained on r²SCAN, and has no notion of charge.", "HSE06 samples the supercell's whole zone with one special k-point.", "The limiting hop is that of DFT's path, and needn't be the one that sets the potential's own barrier.", "The search follows a limited number of forms and hops, and can miss a lower path.", "Fixed settings of the search for hops, unless a run says otherwise: BFGS relaxes the defect's forms to 0.015 eV/Å or for 150 steps, whichever comes first. Each hop is first relaxed halfway along, in up to 5 of the roomiest ways past the atoms in between. Only hops that may bear on a barrier, and a few more, get a band, by one of those ways. Another way gets one only if its middle lies below that band's top, so a lower way can be missed. A band starts with 5 to 9 images between its ends, and has springs of 1 eV/Å² and the improved tangent. FIRE moves it to 0.3 eV/Å or for 25 steps, and then, with its top image climbing and looser limits for the others, to 0.04 eV/Å or for 80 steps. A band that passes a resting place is split there. A top image that hasn't settled is then moved on its own, by BFGS. A hop is given up if its ends relax to other places, if over 0.12 eV/Å is left on its top image, or if an atom jumps over 2.2 Å between images. In a larger cell BFGS relaxes each form and saddle to 0.01 eV/Å or for 110 steps, with a saddle kept from moving along its unstable mode, or along its band if none is found. It counts as lost there if its fastest atom's distance to one of its 4 nearest neighbours changes by over 0.3 Å. Any band still running 120 minutes into the search is stopped, and so is any relaxation at 180 minutes.", "Fixed settings of the denser bands in PET-MAD: up to 12 hops that still have no saddle, and may decide the easiest path or the barrier that was asked for, get such bands from two starts, and keep the lower. Those have 7 to 35 images between their ends, whatever number the run has set, and springs of 5 eV/Å². FIRE moves them whole for up to 250 steps, and only then do their top images climb, by BFGS. They are given up 220 minutes into the search, and in this potential the search's other two limits on time are 180 minutes longer than usual.", "Fixed settings of DFT's correction of a hop: it takes up to 10 quasi-Newton steps, which start from the potential's force constants and move no atom over 0.2 Å. They end once the next is predicted to change the energy by under 0.02 eV, or 0.06 after the last that is allowed, and that change is added. A saddle whose first forces reach 0.15 eV/Å (rms) is also tested by a step off it, if any step is left. HSE06 takes its own such steps after the semilocal functional's, from that one's geometry and force constants wherever it has settled the cell.", "The remaining notes are on the crystal's structure and ground state.", "The gap in r²SCAN is typically 20 to 30% too narrow, by our tests."], "caution": "Some of these results are doubtful; see the notes after them.", "values": {"barrier_eV": 1.26, "path_crosses_the_crystal": "in the ab plane", "hops_calculated_in_DFT": [{"between": "form A and form A", "length_Å": 3.14, "direction": "along a", "saddle_above_the_lowest_form_eV": 1.26}, {"between": "form B and form B", "length_Å": 3.14, "direction": "along a", "saddle_above_the_lowest_form_eV": 1.48}, {"between": "form A and form B", "atoms_move_by_Å": [2.36, 2.11], "saddle_above_the_lowest_form_eV": 1.53}], "energy_above_the_lowest_form_eV": {"form A": 0.0, "form B": 0.33}, "neighbours_of_the_moving_ion": {"at_the_limiting_saddle": "3 N at 1.77 to 1.81 Å and 1 Ga at 2.32 Å", "nearest_other_atom_there": "Al at 2.39 Å", "nearest_N_there_had_they_not_moved": "1.67 to 1.85 Å"}, "by_the_learned_potential_alone": {"barrier_without_size_correction_eV": 1.43, "energies_along_the_limiting_hop_without_size_correction_eV": [0.0, 0.76, 1.55, 0.75, 0.32, 0.75, 1.56, 0.77, 0.0], "limiting_hop_bows_by_Å": 0.9}}, "structure": {"cell": {"a": 3.143, "c": 5.093}, "sites": [["Ga", "1a", 0, 0, 0], ["Al", "1b", "1/3", "2/3", 0.498], ["N", "1a", 0, 0, 0.3851], ["N", "1b", "1/3", "2/3", 0.8698]], "relaxed_in": "r²SCAN", "starting_structure": "a calculated one from the Materials Project"}, "ground_state": {"method": "r²SCAN", "program": "dft", "energy_above_hull_meV_per_atom": 8, "magnetic_order": "none"}, "notes_on_the_results": {"notes": ["As the potential relaxes it in this supercell, without DFT, the interstitial can rest in several forms. Form A is at (0.67, 0.33, 0.71), with 3 N at 1.88 Å, 3 more N at 2.36 Å, 3 Ga at 2.53 Å and 3 Al at 2.36 Å. Form B, which is 0.23 eV higher, is at (0.67, 0.33, 0.20), with 3 N at 1.92 Å, 3 more N at 2.41 Å, 3 Ga at 2.37 Å and 3 Al at 2.54 Å.", "The barrier isn't corrected for the strain between the defect and its periodic copies, which is often worth 0.1 eV. The potential's correction, from a cell of 216 atoms (13.9 Å), wasn't applied, since its energies shift there against each other by up to 0.64 eV, which is more than strain would explain, so the cell's size may matter more than usual. The potential's own barrier is about the same in both cells, at 1.43 and 1.39 eV. By a sum over point charges, the charge's interaction with its copies makes the barrier too high by about 0.5 eV divided by the static permittivity, which wasn't calculated.", "In the potential, and before any correction for the cell's size, the limiting hop has a resting place on the way, 1.24 eV below the saddle.", "For comparison, r²SCAN by the DFT code puts the limiting saddle 1.21 eV above the same form of the interstitial, in the same supercell, where HSE06 has 1.26.", "On the interstitial and the saddle as r²SCAN had relaxed them, HSE06 found forces of 0.05 and 0.08 eV/Å (rms), for which the change from relaxing, under 0.02 eV, was only estimated.", "Of 9 candidate hops, the potential has a finished band for each. With no correction for the cell's size, it has the limiting hop's top at 1.56 eV. The lowest hops that this calculation left to the potential are one from form A to form B, in which 2 atoms move together, by 2.36 and 2.11 Å, with its top at 1.49 eV; one from form A to form A, in which 2 atoms move together, by 2.11 and 2.11 Å, at 1.89 eV; one from form A to form B, of 2.50 Å along c, at 1.98 eV.", "HSE06's barrier was sought only for the easiest path. In the semilocal functional, the easiest path takes 1.21 eV, and joining hops into one network in all three directions takes 1.77 eV with a size correction, by a calculation that rests partly on structures which only the potential relaxed.", "In the supercell the potential has 1.89 eV for the saddle that limits its own easiest path, and on the same structures, with no atom moved, a second potential, PET-OMat, has 1.72 eV."]}, "run_times": {"this_property": ["HSE06 single point (4 atoms, 75 k-points): 4 s on 16 vCPUs (AMD EPYC).", "r²SCAN single point, 4 runs: from 3 s (4 atoms, 75 k-points) to 18 s (73 atoms, 1 k-point, charged cell) on 4 vCPUs, summing to 55 s.", "The learned potential PET-MAD, relaxations and nudged elastic bands for an interstitial's hops, then single points of the smaller cell in PET-OMat (73 atoms, at least 9 paths, minima and saddles relaxed again with 217 atoms): 22 min on 16 vCPUs (Intel Xeon).", "The learned potential PET-MAD, finite-difference Hessian to precondition DFT's steps, 5 runs (73 atoms): 58 s to 1.9 min each on 4 vCPUs (AMD EPYC), summing to 7.5 min.", "r²SCAN single point, 12 runs (73 atoms, 1 k-point, charged cell): 13 to 20 s each on 4 vCPUs (AMD EPYC), summing to 3.1 min.", "HSE06 single point, 5 runs (73 atoms, 1 k-point, charged cell): 20 to 25 s each on 16 vCPUs (AMD EPYC), summing to 2.0 min.", "Together these used 7.0 vCPU-hours."]}}